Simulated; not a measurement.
{"formula": "CaMn2P2", "space_group": "I4/mmm", "property": "band gap", "method": {"name": "HSE06, without phonons or spin–orbit coupling", "program": "dft", "known_error": "In our tests on 44 magnetic insulators of 3d metals, HSE06 missed the measured gap, mostly an edge of absorption, by 0.7 eV on average, and was usually too wide."}, "notes": ["HSE06's band edges were sought on its k-mesh, at points where the ground state's bands lie at or near their edges, and where its own levels pointed to a narrower gap. So a place that symmetry doesn't fix is usually taken from those bands, and is only rough.", "HSE06 can hold up moments and open a false gap in a compound that is really a metal, as many with one d electron or a mixed valence are.", "Coordinates of k are in the reciprocal axes of the conventional cell.", "The remaining notes are on the crystal's structure and ground state.", "r²SCAN can choose the wrong magnetic order, or give one to a crystal that really has none."], "caution": "The crystal's structure or ground state is in some doubt; see the notes after the results.", "values": {"band_gap_eV": 0.77, "gap_type": "indirect", "valence_top_at": "near k = (0.17, 0.17, 0)", "conduction_bottom_at": "zone-boundary point k = (0.5, 0.5, 0)", "least_direct_gap_eV": 1.23, "least_direct_gap_at": "zone-boundary point k = (0, 0, 1)"}, "structure": {"cell": {"a": 3.898, "c": 12.03}, "sites": [["Ca", "2a", 0, 0, 0], ["Mn", "4d", 0, 0.5, 0.25], ["P", "4e", 0, 0, 0.3664]], "relaxed_in": "r²SCAN", "starting_structure": "a calculated one from the Open Quantum Materials Database"}, "ground_state": {"method": "r²SCAN", "program": "dft", "energy_above_hull_meV_per_atom": 68, "band_gap_eV": 0.19, "magnetic_order": "antiferromagnetic"}, "notes_on_the_results": {"notes": ["The remaining notes are on the crystal's structure and ground state.", "The crystal lies 68 meV per atom above another structure of this formula, one from the Materials Project in space group P-3m1.", "Calculated moments can open a gap as narrow as this crystal's in one that is really a metal, as r²SCAN's do in TaSe₂, though a real gap may also be wider."]}, "run_times": {"this_property": ["HSE06 single point with band energies (5 atoms, 72 k-points, bands at 6 k-points, spin-polarised): 19 s on 16 vCPUs (Intel Xeon).", "HSE06 single point (5 atoms, 72 k-points, spin-polarised): 21 s on 16 vCPUs (AMD EPYC).", "Together these used 11 vCPU-minutes."]}}